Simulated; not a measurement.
{"formula": "LaP", "space_group": "Fm-3m", "property": "point defect", "of": {"defect": "interstitial P"}, "method": {"name": "HSE06 supercell at one k-point, with the atoms held where r²SCAN+rVV10 left them after a search in PBEsol, and corrected for its size", "program": "VASP 6.6.1, with our DFT code for the band gap and the permittivities, and pydefect 0.10.1 for the correction", "known_error": "This sort of defect wasn't checked systematically, but donors' levels deeper than 0.1 eV were 0.3 eV from measured ones on average, and anion vacancies' 0.5 eV; those tests had no host whose gap r²SCAN closes."}, "notes": ["A shallow level's depth isn't the hybrid's own, since the model takes its mass and permittivity from the study in r²SCAN."], "caution": "Some of these results are doubtful; see the notes after them.", "structure": {"cell": {"a": 6.05}, "sites": [["La", "4a", 0, 0, 0], ["P", "4b", 0.5, 0.5, 0.5]], "relaxed_in": "r²SCAN+rVV10", "starting_structure": "a measured one from the Crystallography Open Database"}, "values": {"host_band_gap_eV": 0.13, "stable_charges": [3, 2, 1, 0], "further_charges_may_be_stable": true, "transition_levels": [{"charges": "+3/+2", "above_valence_band_eV": 0.13, "below_conduction_band_eV": 0.0, "kind": "shallow donor"}, {"charges": "+2/+1", "above_valence_band_eV": 0.13, "below_conduction_band_eV": 0.0, "kind": "shallow donor"}, {"charges": "+1/0", "above_valence_band_eV": 0.13, "below_conduction_band_eV": 0.0, "kind": "shallow donor"}]}, "ground_state": {"method": "r²SCAN+rVV10", "program": "our DFT code", "energy_above_hull_meV_per_atom": 0, "magnetic_order": "none"}, "notes_on_the_results": {"notes": ["Charges from +3 to −3 were calculated, in a supercell of 54 atoms whose images lie 12.8 Å apart. There, at one mean-value k-point, away from Γ, VASP relaxed 20 defect structures with PBEsol, and then, with r²SCAN+rVV10, the best at each charge that the defect held. A relaxation stops, often at its first step in the second functional, once it is predicted to gain under 4 meV more in the first or 8 meV in the second, and that gain is counted. One that runs out of steps may have up to 50 meV left. The size correction (after Kumagai and Oba) uses a static permittivity of 58. Across a direct gap of only 0.32 eV that permittivity may be too large, and so the correction too small. It may also be unconverged.", "VASP then ran HSE06 on four of the defect's structures and on the perfect cell, with the atoms held. Those are the states that were stable in r²SCAN or might become so, and the hybrid hasn't tested any other charge. The valence-band top is the perfect cell's highest level, moved by r²SCAN's step from its k-point to the true top, and the gap of 0.1 eV is HSE06's by our DFT code.", "As the Fermi level rises through the gap, the defect's charge goes from +3 to +2, then +1, then 0. (+3/+2) is shallow: no deeper state of its electron was found, and a hydrogen-like model with a calculated band mass of 0.16 free-electron masses binds it by under 0.01 eV. (+2/+1) is shallow: no deeper state of its electron was found, and a hydrogen-like model with a calculated band mass of 0.16 free-electron masses binds it by under 0.01 eV. (+1/0) is shallow: no deeper state of its electron was found, and a hydrogen-like model with a calculated band mass of 0.16 free-electron masses binds it by under 0.01 eV. No negative state was found to be stable in the gap.", "Counting from the valence-band top, the study from r²SCAN+rVV10's energies, in the same gap, has (+3/+2) shallow, under 0.01 eV from the conduction-band bottom by a hydrogen-like model; (+2/+1) at 0.12 eV; (+1/0) shallow, under 0.01 eV from the conduction-band bottom by a hydrogen-like model.", "At a charge of +3, it has 3 P at 2.21 Å.", "Much of the conduction-band bottom lies on La, whose 4f levels r²SCAN+rVV10 misplaces, so the defect's levels are less sure than usual. The search stops at a charge of +3, though the defect has more electrons to lose. So a level may be missing where the Fermi level is low.", "With so narrow a gap in r²SCAN the bands are far from parabolic, so the band mass is rough, and so is a shallow level's depth. Only the nearest neighbours are listed, so longer bonds may be left out.", "In r²SCAN+rVV10 the crystal's bands meet or nearly do, so its step to the valence-band top is rough.", "The remaining notes are on the crystal's structure and ground state.", "The ground state's bands, in r²SCAN+rVV10, touch or overlap only slightly, and that functional can close a real gap."]}, "run_times": {"this_property": ["Our DFT code, r²SCAN single point, 2 runs (2 atoms): 4 s (6×6×6 k-mesh) and 7 s (16×16×16 k-mesh) on 4 vCPUs (AMD EPYC).", "Our DFT code, r²SCAN single point with band energies, 4 runs (2 atoms): from 4 s (9×9×9 k-mesh, bands at 3 k-points) to 6 s (9×9×9 k-mesh, bands at 132 k-points) on 4 vCPUs (AMD EPYC), summing to 20 s.", "Our DFT code, HSE06 single point with band energies, 4 runs (2 atoms, 7×7×7 k-mesh): from 13 s (bands at 2 k-points) to 34 s (bands at 6 k-points) on 16 vCPUs (AMD EPYC), summing to 84 s.", "Our DFT code, r²SCAN DFPT Γ-point phonons, permittivity and Born charges with their ground state (2 atoms, 9×9×9 k-mesh, 14×14×14 k-mesh for the density and further k-points of its own for the field's response): 19 s on 4 vCPUs (AMD EPYC).", "pydefect, finite-size charge corrections, 25 runs: 2 to 3 s each on 4 vCPUs, summing to 55 s.", "Its runs, timed or not, include those on the perfect crystal, and the semilocal search for the defect's structures."]}}